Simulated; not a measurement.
{"formula": "Na7H5O", "space_group": "Cmcm", "property": "effective masses", "method": {"name": "r²SCAN without spin–orbit coupling or phonons, as the bare bands' conductivity masses, averaged over each edge's carriers at 300 K", "program": "The DFT code and BoltzTraP2 26.3.1", "known_error": "In our tests against HSE06 with spin–orbit coupling, r²SCAN's mean masses were 8% off for the electrons of 12 semiconductors and 13% off for the holes of nine, which were mostly too light."}, "notes": ["A carrier's mass is the harmonic mean over directions.", "The distance to the next band is the least at one k-point, among the states within 0.1 eV of the edge.", "Values are capped at 50 mₑ. A heavier mass is only rough, and the interpolation's noise can make it far too light.", "Coordinates of k are in the reciprocal axes of the conventional cell.", "The remaining notes are on the crystal's structure and ground state.", "The gap in r²SCAN is typically 20 to 30% too narrow, by our tests."], "structure": {"cell": {"a": 3.346, "b": 11.198, "c": 19.392}, "sites": [["Na", "4c", 0, 0.4311, 0.25], ["Na", "8f", 0, 0.0923, 0.6144], ["Na", "8f", 0, 0.198, 0.1828], ["Na", "8f", 0, 0.3654, 0.5367], ["O", "4c", 0, 0.7961, 0.25], ["H", "4a", 0, 0, 0], ["H", "8f", 0, 0.2746, 0.0737], ["H", "8f", 0, 0.4577, 0.6493]], "relaxed_in": "r²SCAN", "starting_structure": "a calculated one from the Alexandria database"}, "values": {"electron_mass_mₑ": 0.78, "electron_masses_by_direction_mₑ": {"along c": 0.45, "along a": 0.9, "along b": 1.9}, "electron_density_of_states_mass_mₑ": 1.4, "effective_density_of_conduction_states_at_300_K_per_cm3": 4.1e+19, "conduction_bottom_at": "near k = (0, 0.5, 0)", "distance_to_the_next_conduction_band_eV": 0.23, "hole_mass_mₑ": 2.4, "hole_masses_by_direction_mₑ": {"along a": 0.81, "along b": "over 50", "along c": "over 50"}, "hole_density_of_states_mass_mₑ": 9.7, "effective_density_of_valence_states_at_300_K_per_cm3": 7.6e+20, "valence_top_at": "zone-boundary point k = (0, 1, 0)", "distance_to_the_next_valence_band_eV": 0.0}, "ground_state": {"method": "r²SCAN", "program": "dft", "energy_above_hull_meV_per_atom": 35, "magnetic_order": "none"}, "notes_on_the_results": {"notes": ["The valence band comes within 0.02 eV of its top at a point near k = (0, 0.5, 0) too.", "Holes, whose edge lies at the zone-boundary point k = (0, 1, 0): 0.81 mₑ along a, 18000 along b and 40000 along c, with a harmonic mean of 2.42. Their band comes within 0.02 eV of that edge at a point near k = (0, 0.5, 0), where the gap counts as direct. Their density-of-states mass, with all bands and valleys, is 9.70 mₑ. Two bands meet at the edge, to within 5 meV."]}, "run_times": {"this_property": ["r²SCAN single point with band energies, 6 runs (26 atoms, 40 k-points): from 9 s (bands at 44 k-points) to 28 s (bands at 320 k-points) on 16 vCPUs, summing to 1.9 min.", "r²SCAN single point with band energies (26 atoms, 40 k-points, bands at 2 k-points): 18 s on 4 vCPUs (Intel Xeon).", "BoltzTraP2, band interpolation and Boltzmann transport (26 atoms, 4 bands, 623 irreducible k-points): 18 s on 4 vCPUs (AMD EPYC).", "Together these used 33 vCPU-minutes."]}}